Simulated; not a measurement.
{"formula": "Nb3Mn8Al", "space_group": "Cm", "property": "electric field gradients and quadrupole couplings", "method": {"name": "r²SCAN", "program": "dft", "known_error": "In our tests on 74 crystals, none a known magnet or with a U, 83 quadrupole couplings lay typically 10% from the measured ones, but small ones can be far off, and in four salts with nearly degenerate d orbitals Fe's Mössbauer splittings were mostly 1.6 to 3 times too large."}, "notes": ["The gradients are for atoms at rest. Vzz is the tensor's principal value of largest size. A coupling is the size of eQVzz/h, for the isotope's tabulated quadrupole moment Q (Stone, IAEA, INDC(NDS)-0833, 2021). A site's number counts its element's sites in the structure's order.", "The gradients are those of the magnetic state, whose order, uneven filling of the orbitals or slight distortion can give a site a gradient or an asymmetry that the structure's symmetry forbids. Where it makes a site's atoms differ, the largest is given. An NQR line leaves out the hyperfine field of that order, which would split it.", "The remaining notes are on the crystal's structure and ground state.", "A non-collinear magnetic order, of which none was calculated, may be lower.", "r²SCAN can give a metal moments that are too large, or that the real one lacks, and can choose the wrong order."], "caution": "Some of these results are doubtful; see the notes after them.", "values": {"sites": {"Nb1": {"Vzz_1e21_V_per_m2": -3.32, "asymmetry": 0.81, "isotope": "93Nb", "quadrupole_coupling_size_MHz": 25.7, "highest_NQR_line_MHz": 4.05}, "Nb2": {"Vzz_1e21_V_per_m2": -5.98, "asymmetry": 0.6, "isotope": "93Nb", "quadrupole_coupling_size_MHz": 46.3, "highest_NQR_line_MHz": 7.48}, "Nb3": {"Vzz_1e21_V_per_m2": -2.04, "asymmetry": 0.03, "isotope": "93Nb", "quadrupole_coupling_size_MHz": 15.8, "highest_NQR_line_MHz": 2.63}, "Mn1": {"Vzz_1e21_V_per_m2": 2.27, "asymmetry": 0.37, "isotope": "55Mn", "quadrupole_coupling_size_MHz": 18.1, "highest_NQR_line_MHz": 5.3}, "Mn2": {"Vzz_1e21_V_per_m2": -3.19, "asymmetry": 0.46, "isotope": "55Mn", "quadrupole_coupling_size_MHz": 25.5, "highest_NQR_line_MHz": 7.35}, "Mn3": {"Vzz_1e21_V_per_m2": -3.68, "asymmetry": 0.0, "isotope": "55Mn", "quadrupole_coupling_size_MHz": 29.4, "highest_NQR_line_MHz": 8.81}, "Mn4": {"Vzz_1e21_V_per_m2": 2.63, "asymmetry": 0.88, "isotope": "55Mn", "quadrupole_coupling_size_MHz": 21.0, "highest_NQR_line_MHz": 5.67}, "Mn5": {"Vzz_1e21_V_per_m2": -2.2, "asymmetry": 0.73, "isotope": "55Mn", "quadrupole_coupling_size_MHz": 17.5, "highest_NQR_line_MHz": 4.85}, "Mn6": {"Vzz_1e21_V_per_m2": 2.04, "asymmetry": 0.38, "isotope": "55Mn", "quadrupole_coupling_size_MHz": 16.3, "highest_NQR_line_MHz": 4.75}, "Al": {"Vzz_1e21_V_per_m2": 0.95, "asymmetry": 0.98, "isotope": "27Al", "quadrupole_coupling_size_MHz": 3.35, "highest_NQR_line_MHz": 0.89}}}, "structure": {"cell": {"a": 8.536, "b": 5.054, "c": 7.943, "beta": 90.34}, "sites": [["Nb", "2a", 0, 0, 0], ["Nb", "2a", 0.0053, 0, 0.6434], ["Nb", "2a", 0.3178, 0, 0.1456], ["Mn", "2a", 0.49, 0, 0.8186], ["Mn", "2a", 0.6586, 0, 0.0706], ["Mn", "2a", 0.6674, 0, 0.5713], ["Mn", "2a", 0.838, 0, 0.3174], ["Mn", "4b", 0.0759, 0.246, 0.328], ["Mn", "4b", 0.2514, 0.2466, 0.8222], ["Al", "2a", 0.3271, 0, 0.5093]], "relaxed_in": "r²SCAN", "starting_structure": "a calculated one from the Materials Project"}, "ground_state": {"method": "r²SCAN", "program": "dft", "energy_above_hull_meV_per_atom": 28, "magnetic_order": "antiferromagnetic"}, "notes_on_the_results": {"notes": ["By Löwdin's projections, Al's p orbital along the axis of Vzz holds 0.90 electrons, and the two across it 0.94 each on average. These counts move charge from anions to cations, so they compare only between sites with like neighbours, and to about 0.03 electron. In our tests an imbalance of under 0.2 electron followed the gradient poorly.", "At Nb1, Nb2, Nb3, Mn1, Mn2, Mn3, Mn4, Mn5 and Mn6, a coarser mesh of k-points may change the gradient by up to a quarter, or by 0.04 × 10²¹ V/m² where it is small.", "Where the asymmetry is near 1, Vzz's sign and axis say little.", "The remaining notes are on the crystal's structure and ground state.", "The crystal's relaxation began in space group P3m1 with 12 atoms in the primitive cell, and didn't keep that symmetry."]}, "run_times": {"this_property": ["r²SCAN single point with electric field gradients, 2 runs (24 atoms, spin-polarised): 2.4 min (280 k-points) and 5.8 min (540 k-points) on 16 vCPUs (AMD EPYC).", "r²SCAN single point (24 atoms, 280 k-points, spin-polarised): 2.8 min on 16 vCPUs (AMD EPYC).", "Together these used 2.9 vCPU-hours."]}}